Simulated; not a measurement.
{"formula": "Cs4CaMg3F12", "space_group": "R-3m", "property": "band gap under pressure", "method": {"name": "r²SCAN, from cells of slightly less and more volume with the shape and atoms relaxed, at 0 K", "program": "dft", "known_error": "In our tests of r²SCAN on nine mostly stiff crystals without moments, the gap's dE/d ln V was on average 1.0 eV from the measured one and its dE/dP 7 meV per GPa, though a soft crystal's error per GPa can be many times that."}, "notes": ["The remaining notes are on the crystal's structure and ground state.", "The gap of a halide in r²SCAN is typically 25 to 35% too narrow, by our tests."], "structure": {"cell": {"a": 6.236, "c": 29.892}, "sites": [["Cs", "6c", 0, 0, 0.1313], ["Cs", "6c", 0, 0, 0.2835], ["Ca", "3a", 0, 0, 0], ["Mg", "3b", 0, 0, 0.5], ["Mg", "6c", 0, 0, 0.409], ["F", "18h", 0.1383, 0.8617, 0.4565], ["F", "18h", 0.1573, 0.8427, 0.6246]], "relaxed_in": "r²SCAN", "starting_structure": "a measured one from the Crystallography Open Database"}, "values": {"gap_slope_with_pressure_meV_per_GPa": 152, "gap_slope_with_log_volume_eV": -7.67, "least_direct_gap_slope_with_log_volume_eV": -7.93, "hydrostatic_bulk_modulus_GPa": 50.4}, "ground_state": {"method": "r²SCAN", "program": "dft", "energy_above_hull_meV_per_atom": 0, "band_gap_eV": 7.98, "magnetic_order": "none"}, "notes_on_the_results": {"notes": ["With 2% less and more volume (steps of 0.02 in ln V), and the shape and atoms relaxed, the pressure changes by +1.06 and −0.96 GPa, which is a bulk modulus of 50.4 GPa. Each 1% of volume changes a by 0.37% and c by 0.26%.", "The r²SCAN gap changes by +154 meV when squeezed and by −153 meV when stretched, so dE/d ln V is −7.67 eV and dE/dP is 152.2 meV per GPa.", "The least direct gap changes by +160 meV when squeezed and by −157 meV when stretched, so its dE/d ln V is −7.93 eV and its dE/dP is 157.2 meV per GPa."]}, "run_times": {"this_property": ["r²SCAN relaxation in a fixed cell, 5 runs (20 atoms, 108 k-points): from 10 s (2 steps) to 14 s (4 steps) on 16 vCPUs (AMD EPYC), summing to 61 s.", "r²SCAN single point with band energies, 3 runs (20 atoms, 32 k-points): from 16 s to 17 s (both of those: bands at 22 k-points) on 4 vCPUs (AMD EPYC), summing to 49 s.", "Together these used 20 vCPU-minutes."]}}